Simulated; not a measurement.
{"formula": "Ba2CaAl2As4", "space_group": "C2/m", "property": "point defect", "of": {"defect": "La on Ca's site"}, "method": {"name": "r²SCAN+rVV10 supercell at one k-point, searched from several starting structures in PBEsol, corrected for its size, and set against HSE06's band edges", "program": "VASP 6.6.1, with our DFT code for the band edges and the permittivity, and pydefect 0.10.1 for the correction"}, "notes": ["Charges from +1 to −1 were calculated, in a supercell of 54 atoms whose images lie 11.0 Å apart. There, at one mean-value k-point, away from Γ, VASP relaxed ten defect structures with PBEsol, and then, with r²SCAN+rVV10, the best at each charge that the defect held. A relaxation stops, often at its first step in the second functional, once it is predicted to gain under 4 meV more in the first or 8 meV in the second, and that gain is counted. One that runs out of steps may have up to 50 meV left. The size correction (after Kumagai and Oba) uses a static permittivity of 15.1 to 17.9 by axis.", "Only the nearest neighbours are listed, so longer bonds may be left out."], "caution": "Some of these results are doubtful; see the notes after them.", "values": {"host_band_gap_eV": 0.84, "stable_charges": [1, 0], "transition_levels": [{"charges": "+1/0", "above_valence_band_eV": 0.82, "below_conduction_band_eV": 0.02, "kind": "shallow donor"}], "formation_energy_with_fermi_level_at_valence_band_top_eV": {"+1": -0.42, "0": 0.4}, "formation_energy_with_fermi_level_in_mid_gap_eV": -0.01, "growth_for_these_energies": {"favours_the_defect": "most", "chemical_potentials_from_elements_at_0_K_eV": {"La": -2.37, "Ca": -1.72}, "in_equilibrium_with": ["elemental Al", "solid Ba₃Al₂As₄ from the Materials Project", "solid Ca₃Al₂As₄ (structure by analogy)", "solid LaAs from the Materials Project", "solid Ba₃Al₃As₅ from the Materials Project"]}}, "structure": {"cell": {"a": 15.914, "b": 4.129, "c": 7.767, "beta": 109.65}, "sites": [["Ba", "4i", 0.1235, 0, 0.5445], ["Ca", "2a", 0, 0, 0], ["Al", "4i", 0.3296, 0, 0.0231], ["As", "4i", 0.2106, 0, 0.181], ["As", "4i", 0.475, 0, 0.2502]], "relaxed_in": "r²SCAN+rVV10", "starting_structure": "a calculated one from the Alexandria database"}, "ground_state": {"method": "r²SCAN+rVV10", "program": "our DFT code", "energy_above_hull_meV_per_atom": 5, "magnetic_order": "none"}, "notes_on_the_results": {"notes": ["Aligned by the mean electrostatic potential, HSE06's valence-band top lies 0.21 eV below r²SCAN+rVV10's, and its conduction-band bottom 0.09 eV above r²SCAN+rVV10's, whose gap is 0.53 eV with the supercell's settings. Unless it is said below, a deep level stays put while those edges move, so its depth changes by that edge's shift.", "The level (+1/0) is shallow: no deeper state of its electron was found by a search that began in PBEsol, and a hydrogen-like model with a calculated band mass of 0.31 free-electron masses binds it by roughly 0.015 eV.", "At a charge of +1, it has 6 As at 2.98 to 3.14 Å and 4 Al at 3.51 Å, where Ca had 6 As at 2.95 to 3.17 Å and 4 Al at 3.46 Å.", "These energies put the crystal 5 meV per atom above its competing phases of other formulas, which is within the functional's error, so it is taken as level with them, which narrows the chemical potentials' range or fixes them.", "Where La has a partly filled d or f shell, its levels are less sure, since r²SCAN misplaces such a shell. At a charge of −1 the extra electrons spread widely from each of the search's usual starting structures that settled in PBEsol, whose conduction band lies too low. So four distorted starting structures were relaxed again at a k-point where that band lies 0.07 eV higher. None gave a settled structure with those electrons localised in the gap. A DX centre isn't ruled out.", "With the Fermi level less than 0.42 eV above the valence-band top its energy is below zero, so it would form until it had pushed the Fermi level back.", "The remaining notes are on the crystal's structure and ground state.", "At its size, the gap in r²SCAN+rVV10 is typically 20 to 40% too narrow, by our tests, and can be under half the real one."], "on_the_method": {"known_error": "Twenty donors' levels were 0.15 eV from measured ones on average, but the seven deeper than 0.1 eV were 0.4 off and the worst 1.4; formation energies were 0.5 eV off for Schottky and Frenkel pairs, nearly all in halides, and a like calculation of neutral oxygen vacancies was 0.8 eV off."}}, "run_times": {"this_property": ["Our DFT code, r²SCAN single point, 2 runs (9 atoms): 9 s (48 k-points) and 16 s (160 k-points) on 4 vCPUs (AMD EPYC).", "Our DFT code, r²SCAN single point with band energies (9 atoms, 96 k-points, bands at 178 k-points): 15 s on 16 vCPUs (AMD EPYC).", "Our DFT code, r²SCAN single point with band energies, 2 runs (9 atoms, 96 k-points): 19 s (bands at 32 k-points) and 19 s (bands at 26 k-points) on 4 vCPUs (AMD EPYC).", "Our DFT code, HSE06 single point with band energies (9 atoms, 80 k-points, bands at 2 k-points): 2.4 min on 16 vCPUs (AMD EPYC).", "Our DFT code, r²SCAN single point with band energies (9 atoms, 80 k-points, bands at 4 k-points): 10 s on 4 vCPUs (AMD EPYC).", "Our DFT code, r²SCAN DFPT Γ-point phonons, permittivity and Born charges with their ground state (9 atoms, 160 k-points, further k-points of its own for the field's response): 95 s on 16 vCPUs (AMD EPYC).", "pydefect, finite-size charge corrections, 9 runs: 2 s each on 4 vCPUs (Intel Xeon), summing to 18 s.", "Its runs, timed or not, include those on the perfect crystal, and any on an element, but not those behind its hull of competing phases."]}}